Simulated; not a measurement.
{"formula": "Li4MnNbW2O12", "space_group": "P1", "property": "relaxed structure and formation energy", "method": {"name": "r²SCAN+U (U = 1.7 eV on Mn and 3 eV on W)", "program": "dft", "known_error": "On oxides and halides with a U in our tests, it missed measured formation enthalpies by 0.03 eV per atom and volumes by 1% on average. Its competing phases and elements may have used any of our builds. Put on one zero, their energies agreed within 0.13 meV per atom in nine of ten, but about one magnetic run in fifty ended in another state."}, "notes": ["A learned potential took the relaxation's first steps, and DFT finished it. No distortion of lower symmetry was looked for, except any that an order of spins or orbitals brings, so the crystal may be unstable against one.", "The values with spin–orbit coupling rest on a further run, with no atom moved and the spins started along c. All the others leave it out.", "The hull is built from a list of measured and predicted phases of these elements, in the same method. Most of those were relaxed by a learned potential and then loosely by DFT, which in a few left the potential's cell as it was.", "The energies of the metals with a U, and of O₂, F₂ and Cl₂, each have a shift that is fitted to measured formation enthalpies.", "A label such as Li1 counts that element's sites, in the structure's order.", "Our list of phases has no other structure of this formula, so none was compared.", "The relaxed crystal is itself among the listed phases, one from the Materials Project.", "The formation energy isn't corrected for spin–orbit coupling.", "In our tests on oxides, the gap in r²SCAN with a U missed measured ones by 0.5 eV on average, and was about as often too wide as too narrow.", "r²SCAN+U can choose the wrong magnetic order, or give one to a crystal that really has none."], "caution": "Some of these results are doubtful; see the notes after them.", "structure": {"cell": {"a": 5.039, "b": 5.364, "c": 7.585, "alpha": 94.9, "beta": 90.83, "gamma": 90}, "sites": [["Li", "1a", 0, 0, 0], ["Li", "1a", 0.0016, 0.0202, 0.4612], ["Li", "1a", 0.5037, 0.4776, -0.0018], ["Li", "1a", 0.512, 0.4661, 0.4726], ["Mn", "1a", 0.5039, 0.0643, 0.1954], ["Nb", "1a", 0.0023, 0.5481, 0.7174], ["W", "1a", 0.015, 0.5703, 0.2133], ["W", "1a", 0.4965, 0.0445, 0.6933], ["O", "1a", 0.1311, 0.5917, 0.4416], ["O", "1a", 0.184, 0.8989, 0.7542], ["O", "1a", 0.2026, 0.2789, 0.1307], ["O", "1a", 0.3021, 0.7675, 0.1294], ["O", "1a", 0.3293, 0.3995, 0.7563], ["O", "1a", 0.3769, 0.1078, 0.465], ["O", "1a", 0.6379, 0.0951, 0.9175], ["O", "1a", 0.6876, 0.7653, 0.6193], ["O", "1a", 0.7048, 0.3843, 0.2434], ["O", "1a", 0.8133, 0.2669, 0.6194], ["O", "1a", 0.8201, 0.88, 0.2412], ["O", "1a", 0.877, 0.5809, 0.9455]], "relaxed_in": "r²SCAN+U (U = 1.7 eV on Mn and 3 eV on W)", "before_relaxation": {"source": "a calculated one from the Materials Project", "space_group": "P1", "cell": {"a": 5.137, "b": 5.442, "c": 7.703, "alpha": 94.67, "beta": 90.72, "gamma": 90.13}, "sites": [["Li", "1a", 0, 0, 0], ["Li", "1a", 0.0025, 0.0312, 0.4568], ["Li", "1a", 0.502, 0.4738, 0.0021], ["Li", "1a", 0.5074, 0.4698, 0.4729], ["Mn", "1a", 0.5037, 0.0598, 0.1985], ["Nb", "1a", 0.0026, 0.5506, 0.7186], ["W", "1a", 0.0123, 0.5662, 0.2131], ["W", "1a", 0.4997, 0.0478, 0.6972], ["O", "1a", 0.1256, 0.5826, 0.4453], ["O", "1a", 0.1861, 0.8916, 0.7583], ["O", "1a", 0.201, 0.2722, 0.1346], ["O", "1a", 0.3027, 0.7613, 0.1343], ["O", "1a", 0.3254, 0.3907, 0.7583], ["O", "1a", 0.3788, 0.0983, 0.4667], ["O", "1a", 0.6345, 0.0874, 0.9253], ["O", "1a", 0.6864, 0.7593, 0.6274], ["O", "1a", 0.7013, 0.3791, 0.2475], ["O", "1a", 0.8112, 0.2621, 0.6265], ["O", "1a", 0.8205, 0.8756, 0.2443], ["O", "1a", 0.8806, 0.5737, 0.9495]]}}, "values": {"formation_energy_eV_per_atom": -2.41, "energy_above_hull_meV_per_atom": 35, "band_gap_eV": 0.84, "density_g_per_cm3": 5.98, "volume_Å3_per_atom": 10.21, "magnetic_order": "antiferromagnetic", "kind_of_order_is_decided_in_this_method": true, "net_moment_μB_per_formula_unit": 0.0, "band_gap_with_spin_orbit_eV": 0.83, "dimensions_of_bonding": 3, "is_polar": true, "nearest_neighbours_Å": {"W–O": 1.81, "Nb–O": 1.84, "Mn–O": 1.92, "Li–O": 1.95}, "neighbours": {"Li1 and Li4": "6 O at 1.99 to 2.41 Å [LiO₆ octahedron, uneven bonds, angles 71 to 114°]", "Li2": "6 O (3 at 1.95 to 1.98 and 3 at 2.38 to 2.53 Å)", "Li3": "6 O at 2.02 to 2.20 Å [LiO₆ octahedron, angles 76 to 111°]", "Mn": "6 O at 1.92 to 2.24 Å [MnO₆ octahedron, uneven bonds, angles 83 to 96°]", "Nb": "6 O at 1.84 to 2.23 Å [NbO₆ octahedron, uneven bonds, angles 78 to 102°]", "W1 and W2": "6 O at 1.81 to 2.14 Å [WO₆ octahedron, uneven bonds, angles 81 to 100°]", "O1, O2 and O8": "1 W at 1.81 to 1.84 Å, 2 Li (1 at 2.05 to 2.12 and 1 at 2.38 to 2.53 Å) and 1 Nb at 2.09 to 2.23 Å", "O3, O4, O9 and O11": "1 W at 1.88 to 1.94 Å, 1 Mn at 1.92 to 2.00 Å and 2 Li at 1.98 to 2.24 Å", "O5, O10 and O12": "1 Nb at 1.84 to 1.88 Å, 2 Li (1 at 1.96 to 2.03 and 1 at 2.20 to 2.41 Å) and 1 W at 2.10 to 2.14 Å", "O6 and O7": "1 W at 1.83 to 1.88 Å, 2 Li at 1.95 to 2.20 Å and 1 Mn at 2.14 to 2.24 Å"}, "shortest_distances_of_other_pairs_Å": {"Li–Mn": 2.78, "Li–W": 2.93, "Li–Nb": 3.08, "Li–Li": 3.43, "Mn–W": 3.63, "Nb–W": 3.66}, "lowest_mixture_of_other_formulas": [{"formula": "Li2WO4", "space_group": "I4_1/amd", "share_of_atoms": 0.377, "formation_energy_eV_per_atom": -2.369, "structure_is_from": "the Materials Project"}, {"formula": "Li2MnW2O8", "space_group": "P-1", "share_of_atoms": 0.3, "formation_energy_eV_per_atom": -2.319, "structure_is_from": "OQMD"}, {"formula": "LiNb3O8", "space_group": "P2_1/c", "share_of_atoms": 0.139, "formation_energy_eV_per_atom": -2.963, "structure_is_from": "the Materials Project"}, {"formula": "Li5Mn7O16", "space_group": "Pnnm", "share_of_atoms": 0.108, "formation_energy_eV_per_atom": -2.078, "structure_is_from": "the Materials Project"}, {"formula": "LiNbO3", "space_group": "R3c", "share_of_atoms": 0.077, "formation_energy_eV_per_atom": -2.885, "structure_is_from": "the Materials Project"}], "energy_above_that_mixture_meV_per_atom": 35}, "notes_on_the_results": {"notes": ["Through its 6 O, each Li shares faces with 0 to 1 Mn, 0 to 1 Nb and 0 to 1 W, edges with 0 to 2 Mn, 0 to 2 Nb and 0 to 3 W, and corners with 6 Li (Li–O–Li 111 to 127°), 0 to 2 Mn, 0 to 2 Nb and 0 to 3 W. Through its 6 O, Mn shares a face with 1 Li, edges with 3 Li, and corners with 3 Li and 6 W. Through its 6 O, Nb shares a face with 1 Li, edges with 3 Li, and corners with 3 Li and 6 W. Through its 6 O, W1 shares a face with 1 Li, edges with 3 Li, and corners with 3 Li, 4 Mn and 2 Nb. Through its 6 O, W2 shares a face with 1 Li, edges with 3 Li, and corners with 3 Li, 2 Mn and 4 Nb.", "The formation energy is relative to bcc Li, Mn's fitted energy, bcc Nb, W's fitted energy and O₂'s fitted energy.", "Occupations of the d shells' natural orbitals, out of 1 for each spin, with U = 1.7 eV on Mn and 3 eV on W: Mn, majority 0.99 × 3, 0.97, 0.44 and minority 0.23, 0.14, 0.09, 0.07, 0.06; W1, majority 0.40, 0.39, 0.35, 0.34 × 2 and minority 0.39 × 2, 0.34, 0.32 × 2; W2, 0.40, 0.38, 0.37, 0.34, 0.31 in both spins.", "The electrons with a U may settle in several states, and this is the lowest that a search found in this cell.", "Whether the band gap is direct is left open, since the calculated cell, of 40 atoms, is nearly 4 copies of a smaller one, whose bands it folds together."]}, "run_times": {"relaxation_and_ground_state": ["The learned potential PET-OMat, first guess at the structure, which DFT may not use (20 atoms): 29 s on 4 vCPUs (AMD EPYC).", "r²SCAN+U single point, 18 runs (spin-polarised): from 16 s (20 atoms, 90 k-points, light settings) to 2.0 min (80 atoms, 24 k-points, light settings) on 16 vCPUs (Intel Xeon), summing to 15 min.", "r²SCAN+U search for the lowest filling of the orbitals (20 atoms, 18 k-points, spin-polarised, light settings): 40 s on 4 vCPUs (Intel Xeon).", "r²SCAN+U search for the lowest filling of the orbitals (40 atoms, 9 k-points, spin-polarised, light settings): 27 s on 16 vCPUs (Intel Xeon).", "r²SCAN+U relaxation (20 atoms, 90 k-points, spin-polarised, 11 steps): 49 s on 16 vCPUs (AMD EPYC).", "r²SCAN+U single point with band energies, 3 runs (40 atoms, spin-polarised): from 38 s (32 k-points, bands at 10 k-points) to 6.3 min (96 k-points, bands at 184 k-points) on 16 vCPUs (Intel Xeon), summing to 10 min.", "r²SCAN+U+SOC single point with band energies (40 atoms, 32 k-points, bands at 10 k-points): 93 s on 16 vCPUs (Intel Xeon).", "Together these used 7.6 vCPU-hours."]}}